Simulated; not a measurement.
{"formula": "Ba5Sb3O", "space_group": "I4/mcm", "property": "band gap and magnetic moments under pressure", "method": {"name": "r²SCAN+rVV10, from cells of slightly less and more volume with the shape and atoms relaxed, at 0 K", "program": "dft", "known_error": "In our tests of r²SCAN on nine mostly stiff crystals without moments, the gap's dE/d ln V was on average 1.0 eV from the measured one and its dE/dP 7 meV per GPa, though a soft crystal's error per GPa can be many times that, and those tests say nothing of a magnet's slopes."}, "notes": ["The slopes leave out spin–orbit coupling, which can change them.", "The remaining notes are on the crystal's structure and ground state.", "r²SCAN+rVV10 can choose the wrong magnetic order, or give one to a crystal that really has none."], "caution": "Some of these results are doubtful; see the notes after them.", "values": {"gap_slope_with_pressure_meV_per_GPa": -18.5, "gap_slope_with_log_volume_eV": 0.57, "least_direct_gap_slope_with_log_volume_eV": 0.35, "log_moment_slope_with_log_volume": 0.38, "hydrostatic_bulk_modulus_GPa": 30.7}, "structure": {"cell": {"a": 9.148, "c": 15.835}, "sites": [["Ba", "4c", 0, 0, 0], ["Ba", "16l", 0.1528, 0.6528, 0.1529], ["Sb", "4a", 0, 0, 0.25], ["Sb", "8h", 0.3648, 0.8648, 0], ["O", "4b", 0, 0.5, 0.25]], "relaxed_in": "r²SCAN+rVV10", "starting_structure": "a calculated one from the Open Quantum Materials Database"}, "ground_state": {"method": "r²SCAN+rVV10", "program": "dft", "energy_above_hull_meV_per_atom": 15, "band_gap_eV": 0.39, "band_gap_with_spin_orbit_eV": 0.35, "magnetic_order": "antiferromagnetic"}, "notes_on_the_results": {"notes": ["With 1% less and more volume (steps of 0.01 in ln V), and the shape and atoms relaxed, in the same magnetic order, the pressure changes by +0.31 and −0.30 GPa, which is a bulk modulus of 30.7 GPa. Each 1% of volume changes a by 0.34% and c by 0.32%.", "The r²SCAN+rVV10 gap changes by −6 meV when squeezed and by +6 meV when stretched, so dE/d ln V is 0.57 eV and dE/dP is −18.5 meV per GPa.", "The least direct gap changes by −3 meV when squeezed and by +4 meV when stretched, so its dE/d ln V is 0.35 eV and its dE/dP is −11.3 meV per GPa.", "The integral of the spin density's size, which is 0.11 μB per atom, changes by −0.39% when squeezed and by +0.37% when stretched, so d ln m/d ln V is 0.38.", "A slope of under 1 eV in the volume is within the method's error, so even its sign is unsure.", "The remaining notes are on the crystal's structure and ground state.", "The ground state's band edges weren't searched for again with spin–orbit coupling, so its gap with that may be too wide.", "In r²SCAN+rVV10, a gap as narrow as this crystal's is often half the real one, or less."]}, "run_times": {"this_property": ["r²SCAN+rVV10 relaxation in a fixed cell, 6 runs (36 atoms, 32 k-points, spin-polarised): from 68 s (1 step) to 4.6 min (4 steps) on 16 vCPUs, summing to 14 min.", "r²SCAN+rVV10 single point with band energies, 3 runs (36 atoms, 32 k-points, bands at 14 k-points, spin-polarised): 61 to 91 s each on 16 vCPUs (Intel Xeon), summing to 3.8 min.", "Together these used 4.7 vCPU-hours."]}}